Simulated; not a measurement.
{"formula": "Cs2OsI2Cl4", "space_group": "I4/mmm", "property": "altermagnetism and spin splitting", "method": {"name": "r²SCAN+rVV10", "program": "dft", "known_error": "Its classing of a given order agreed with a second analysis for all 137 antiferromagnets in our tests, so it is as sure as the calculated order and structure."}, "notes": ["These values belong to the calculated collinear order, which may well not be the real one, and another order would have others.", "In the calculated order, spins are opposed in half of the Os–Os pairs at 7.35 Å and in all at 7.80 Å. The real crystal's pattern can be another.", "The values leave out spin–orbit coupling.", "The remaining notes are on the crystal's structure and ground state.", "Without a U, the gap in r²SCAN+rVV10 of a compound with moments on an open d shell can be several times too narrow.", "The magnetic orders were compared without spin–orbit coupling, which is strong on Os, and can change which is lowest.", "r²SCAN+rVV10 can choose the wrong magnetic order, or give one to a crystal that really has none."], "caution": "The crystal's structure or ground state is in some doubt; see the notes after the results.", "values": {"is_altermagnet": false, "largest_spin_moment_within_a_sphere_μB": 1.2}, "structure": {"cell": {"a": 7.795, "c": 9.714}, "sites": [["Cs", "4d", 0, 0.5, 0.25], ["Os", "2a", 0, 0, 0], ["I", "4e", 0, 0, 0.2785], ["Cl", "8h", 0.2126, 0.2126, 0]], "relaxed_in": "r²SCAN+rVV10", "starting_structure": "a calculated one from the Alexandria database"}, "ground_state": {"method": "r²SCAN+rVV10", "program": "dft", "energy_above_hull_meV_per_atom": 28, "magnetic_order": "antiferromagnetic", "kind_of_order_is_decided_in_this_method": false}, "notes_on_the_results": {"notes": ["It isn't an altermagnet, since a translation takes one spin's atoms to the other's, which makes the two spins' bands the same at every k-point. None of the orders that were searched is one.", "The remaining notes are on the crystal's structure and ground state.", "The magnetic order is undecided, since the lowest states are too close to rank with confidence. The spins lie 7.3 Å or more apart and hardly couple, so they would be paramagnetic at all but the lowest temperatures.", "A distortion to a lower symmetry strains the crystal by up to 0.3%, which is averaged out in the structure that is given.", "By the formula's charges, its Os has four 5d electrons, and in an octahedron spin–orbit coupling usually leaves such an ion with no moment (J = 0). So the real crystal may well have no moments on Os, and no order of them. In our tests K₂OsBr₆ and Ba₂YIrO₆ kept their moments even with the coupling, though both are really non-magnetic (Warzanowski et al., doi:10.1103/PhysRevB.108.125120, 2023; and Hammerath et al., arXiv:1707.06027, 2017)."]}}